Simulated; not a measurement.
{"film": "amorphous In–Ga–Zn oxide (In:Ga:Zn = 4:2:3)", "defect": "an oxygen vacancy", "method": "Plane-wave PAW DFT in VASP 6.6.1, with the potentials In_d, Ga_d_GW, Zn, O and H, at 450 eV, in a periodic amorphous cell of about 72 metal atoms, made self-consistent at the one k-point (¼, ¼, ¼). Each run begins with a rough one in PBEsol, which in a charged cell gives a BRMIX warning, as it starts from neutral atoms. Every run is a single point at a structure that r²SCAN relaxed in our DFT code, in a cell that a learned potential had quenched. A defect's structure is a minimum from a search about one site. It needn't be the lowest there, nor its charge the stable one. The cell has one defect for about 100 O, and a uniform background cancels any charge. Its O are matched to the perfect film's by the least movement, which also names any vacant site, and a distance from the defect is from the nearest of that site and its H. r²SCAN and LAK are meta-GGAs, and HSE06 is a screened hybrid. A quadrupole coupling, as NMR sees it, is C_Q = eQV_zz/h, where V_zz is the largest principal value in size of the electric field gradient at the nucleus, with the atoms at rest and no spin. η is that tensor's asymmetry, from 0 to 1, and near 1 the sign of C_Q means little. Q is 2.85783 for ²H, −25.58 for ¹⁷O, 772 for ¹¹⁵In, 107 for ⁷¹Ga and 122 for ⁶⁷Zn, in mb (Pyykkö, Mol. Phys. 116, 1328, 2018), the last good to 8%. The cores are frozen, so their polarisation is left out. The atoms described are any H, any hydroxyl's O, the nearest metal to any H on metal and, where electrons are trapped, the nearby metal or pair of metals whose spheres gain most s electrons in r²SCAN. Beside an H, those must also match the metals that hold the electrons in our DFT code. If that leaves no O or no metal, the most changed one is added, which is that within 4 Å whose 1s level the defect moves most, up or down. In, Ga and Zn count as bonded to O within 2.65, 2.35 and 2.5 Å, and to H within 2.45, 2.2 and 2.25, and H to O within 1.3.", "film's_making": "The film is modelled by 6 cubic, periodic and stoichiometric cells of 168 atoms, with no surface and no hydrogen of their own. A learned potential cooled each from a melt, at 10 K/ps from 1,900 to 700 K, at no pressure. 2 more of this film's cells were dropped for beginning to crystallise. r²SCAN relaxed the cells to zero pressure, though a cube keeps a shear stress of about 1 GPa, and aged them: it put a vacancy (neutral, and +2) or a proton at each O, or a hydride beside each metal atom, relaxed, undid that and relaxed again, and kept any form that was over 0.04 eV lower with no O–O or metal–metal bond. A wider search can still find lower ones. A sputtered or ALD film isn't made so, and its structure may differ.", "known_errors": "Against PySCF's r²SCAN with all electrons in 11 small molecules, the gradients at In, Ga and Zn were on average 10 to 12% too small with the usual potentials, and 2 to 4% with semicore ones, which free the next s and p shells. With either they were about 4% too small at O, and 3% too large at H. In four cells of amorphous InGaZnO₄, semicore potentials raised In's by 10%, Ga's by 9% and Zn's by 4%. No value here is corrected for that. In five defects' cells with the usual potentials, a cutoff of 600 eV or four k-points moved an element's in r²SCAN by under 1% on average. No larger cell was tried, and no second code has repeated a film.", "lab_check": "Against seven measured couplings of Zn, Ga and O in crystalline oxides and hydroxides, r²SCAN's median miss was 20%, which misses our bar of 15%, LAK's 20% and HSE06's 18%. r²SCAN's were 20 to 26% too small at three Ga, 43% at the one Zn, and up to 17% too large at three O. With semicore potentials, which we tried afterwards, its median miss was 18%. We found none at In or H, or in a film.", "series": "Quadrupole couplings: oxygen vacancies in amorphous In–Ga–Zn oxide (In:Ga:Zn = 4:2:3)", "cell": {"name": "cell 4, site 127", "atoms_with_no_defect": "In32 Ga16 Zn24 O96", "side_Å": 12.96, "film's_density_g/cm³": 6.04}, "charge": "0", "metals_about_the_vacant_site_in_the_perfect_film": "In3Zn", "atoms_within_4_Å_of_the_defect_or_described_below,_by_their_numbers_in_this_cell,_xyz_in_Å": "the vacant site: 0.00 0.00 0.00; In 4: 1.84 0.62 -0.03; In 20: -0.08 -0.77 2.05; Zn 66: -2.14 0.75 -0.04; In 15: 0.62 -1.90 -1.09; O 140: -2.05 -0.92 0.98; O 158: -0.13 -2.62 0.87; O 154: 1.28 1.59 -2.02; O 73: 2.06 -0.57 1.99; O 104: -1.82 1.60 -1.68; O 141: -0.10 1.37 2.66; O 112: 2.61 -1.44 -0.53; O 161: -0.13 -1.19 -2.96; Zn 52: -0.31 2.78 -1.64; Ga 32: 0.50 2.83 1.67; O 156: 2.11 2.33 1.07; Ga 44: -2.04 -2.74 0.32; O 117: -2.63 1.86 1.55; Zn 59: 0.68 0.51 -3.57; O 81: -0.39 3.66 0.25; O 76: -1.39 -3.12 -1.45; Ga 41: 3.19 -1.95 1.26", "about_this_form": ["In r²SCAN this form's highest filled level lies over the conduction edge or within 0.3 eV of it, so in a larger cell the band may take its electrons."], "nuclei": [{"nucleus": "¹⁷O of atom 140", "is": "the most changed O within 4 Å", "neighbours_(and_how_many_O_each_metal_has)": "Ga at 1.94 Å (5 O), Zn at 1.96 Å (4 O), In at 2.21 Å (6 O), In at 2.25 Å (5 O)", "from_the_defect_Å": 2.45, "in_the_perfect_film": "Ga at 1.89 Å (5 O), Zn at 2.08 Å (5 O), In at 2.10 Å (6 O), In at 2.26 Å (6 O)", "moved_from_there_Å": 0.26, "in_the_perfect_film_in_r²SCAN": {"C_Q_MHz": 2.67, "η": 0.86}, "C_Q_MHz": {"r²SCAN": 2.6, "LAK": 2.48, "HSE06": 2.68}, "η": {"r²SCAN": 0.91, "LAK": 0.94, "HSE06": 0.84}}, {"nucleus": "¹¹⁵In of atom 4", "is": "a metal with a share of the trapped electrons", "neighbours": "O at 2.05, 2.18, 2.25, 2.29 and 2.35 Å; nearest metal In at 2.99 Å", "from_the_defect_Å": 1.94, "in_the_perfect_film": "O at 2.03, 2.11, 2.13, 2.17, 2.30 and 2.33 Å; nearest metal Ga at 3.09 Å", "moved_from_there_Å": 0.18, "s_electrons_gained_in_r²SCAN": 0.09, "in_the_perfect_film_in_r²SCAN": {"C_Q_MHz": 272, "η": 0.62}, "C_Q_MHz": {"r²SCAN": -221, "LAK": -225, "HSE06": -237}, "η": {"r²SCAN": 0.65, "LAK": 0.7, "HSE06": 0.66}}, {"nucleus": "¹¹⁵In of atom 15", "is": "a metal with a share of the trapped electrons", "neighbours": "O at 2.11, 2.13, 2.14, 2.22 and 2.39 Å; nearest metal In at 2.99 Å", "from_the_defect_Å": 2.27, "in_the_perfect_film": "O at 2.11, 2.14, 2.16, 2.21, 2.21 and 2.34 Å; nearest metal Ga at 3.02 Å", "moved_from_there_Å": 0.1, "s_electrons_gained_in_r²SCAN": 0.06, "in_the_perfect_film_in_r²SCAN": {"C_Q_MHz": 93, "η": 0.54}, "C_Q_MHz": {"r²SCAN": 99, "LAK": 103, "HSE06": 106}, "η": {"r²SCAN": 0.92, "LAK": 0.7, "HSE06": 0.84}}], "other_atoms_within_4_Å": {"columns": "the atom (and its neighbours), its distance from the defect in Å, C_Q in MHz in the perfect film in r²SCAN, the same here in r²SCAN, LAK and HSE06, and η here in r²SCAN", "rows": ["In 20 (5 O, was 6 O) 2.19 -281 276 271 288 0.87", "Zn 66 (4 O, was 5 O) 2.27 19.3 -24.2 -24.6 -25.6 0.41", "O 158 (In2GaZn) 2.77 1.84 1.96 1.94 1.94 0.14", "O 154 (In2Zn2) 2.88 3.12 2.23 2.22 2.45 0.52", "O 73 (In2Ga2) 2.92 1.95 2.43 2.25 2.54 0.50", "O 104 (InZn2, was InZn3) 2.95 3.09 4.21 3.93 4.41 0.68", "O 141 (In2Ga2) 3.00 2.94 2.97 2.82 3.04 0.39", "O 112 (In3Ga) 3.03 2.01 2.37 2.26 2.41 0.69", "O 161 (InGaZn) 3.19 5.05 5.18 4.76 5.41 0.50", "Zn 52 (4 O) 3.25 14.7 14.2 14.3 14.5 0.18", "Ga 32 (4 O) 3.32 16.7 17.8 17.8 18.4 0.63", "O 156 (InGaZn) 3.32 3.56 3.68 3.30 3.83 0.13", "Ga 44 (5 O) 3.43 13.2 11.8 11.8 12.3 0.34", "O 117 (InZn2) 3.58 4.09 4.06 3.77 4.21 0.83", "Zn 59 (4 O) 3.67 15.4 15.6 16.0 16.1 0.77", "O 81 (InGaZn2) 3.69 -2.13 -2.15 -2.11 -2.22 0.78", "O 76 (In2Ga2) 3.71 3.46 3.71 3.49 3.86 0.26", "Ga 41 (5 O) 3.95 7.4 -5.9 -5.8 -6.0 0.54"]}, "run_times": ["r²SCAN ground state, with core levels and field gradients, in VASP, 2 runs (167 to 168 atoms): 431 to 749 s each on 16 vCPUs (AMD EPYC).", "LAK ground state, with core levels and field gradients, in VASP (167 atoms): 671 s on 16 vCPUs (Intel Xeon).", "HSE06 ground state, with core levels and field gradients, in VASP (167 atoms): 2,683 s on 16 vCPUs (AMD EPYC)."]}